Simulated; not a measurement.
{"material": "P6₃/mmc Ti₂AlC(0001) on P6₃/mmc NiAs(10-11)", "family": "joints between two conductors", "design": {"substrate": "NiAs", "film": "Ti2AlC", "fit": 1}, "method": "One abrupt interface between two stoichiometric slabs in vacuum, at 0 K, with the film strained to the substrate. Indices are on the axes of each space group's standard setting. Each crystal was relaxed beforehand in r²SCAN+rVV10 in VASP. The learned potential PET-MAD ranked its faces and endings, and with D3 chose the arrangement, and but for magnetic metals and some other magnets set the film's thinning and inner displacements and each slab's far face, which DFT holds as they are. r²SCAN+rVV10 in our DFT code (PAW, 480 eV, dipole correction) relaxed up to 6 Å on each side of the interface, and the same atoms of each slab alone, for up to three pairs of endings. The values are those of the pair with the highest work of separation less the cost of its two cuts, which is the potential's less what the bare slabs gain in DFT.", "check_against_measurements": {"summary": "The works were compared with published values for 30 pairs. The 6 pairs of solid elements, whose values rest on estimated surface energies, were 0.27 J/m² off (root mean square), but the 24 of a metal on a carbide, nitride or boride, mostly measured as liquid drops and then raised by 28% (the median by which the solid metals' calculated surface energies exceed their liquids' measured surface tensions), were 1.3 J/m² too high on average, and their differences hardly beat predicting none (1.15 against 1.26 J/m²). The work functions of 41 faces, nearly all of elements, were 0.31 eV off, and 0.11 eV too low on average. Works between other compounds, and the distance, are unchecked. About a fifth of the library was added after this comparison: most of its magnets, ordered alloys and semimetals, every crystal of over 24 atoms, and those with Pr, Nd or a noble gas.", "properties": {"work of separation": {"bar": "missed, with an error in a change of 1.18 J/m², against a bar of 0.45 and 1.44 for predicting no change", "least_change_taken_as_resolved": "1.45 J/m²"}, "contact potential": {"bar": "missed, with an error in a change of 0.41 eV, against a bar of 0.30 and 0.82 for predicting no change", "least_change_taken_as_resolved": "0.45 eV"}}}, "warnings": ["Nothing tests how far the two crystals would react in time, or whether this interface could be grown. Other faces, endings or oxygen contents can give very different values."], "substrate": {"formula": "NiAs", "space_group": "P6_3/mmc", "lattice_lengths_A": [3.593, 3.593, 4.999], "face": "(10-11)", "cells_in_the_ending": 1, "outer_planes_before_relaxing": "NiAs, As at 0.4 Å, Ni at 1.5 Å, NiAs at 2.8 Å", "on_the_relaxed_bare_face": "each element's outermost atom lies at a depth of 0.0 Å for As and 0.5 Å for Ni", "bare_work_function_eV": 5.05}, "film": {"formula": "Ti2AlC", "space_group": "P6_3/mmc", "lattice_lengths_A": [3.052, 3.052, 13.682], "face": "(0001)", "cells_in_the_ending": 1, "outer_planes_before_relaxing": "Ti, C at 1.1 Å, Ti at 2.3 Å", "on_the_relaxed_bare_face": "each element's outermost atom lies at a depth of 0.0 Å for Ti, 1.1 Å for C and 4.6 Å for Al", "note": "The lattice lengths are the unstrained crystal's, and the bare levels the strained film's.", "bare_work_function_eV": 4.81}, "fit": "8 cells of Ti₂AlC(0001) on 3 of NiAs(10-11), with [11-20] along [2-1-1-3], in 63.5 Å² and 124 atoms; the film is strained by +0.9% and −2.5% in the plane and +0.5% along its normal", "values": {"work_of_separation_J_per_m2": 4.49, "shortest_distance_across_A": 2.46, "contact_potential_eV": -0.24}, "standard_errors": {}, "definitions": {"work_of_separation_J_per_m2": "The energy to part the interface into two relaxed slabs, with the film still strained.", "shortest_distance_across_A": "The shortest distance between an atom of the substrate and one of the film.", "contact_potential_eV": "The film's work function less the substrate's, on the bare faces that join."}, "search": ["the learned potential PET-MAD, with D3's dispersion, relaxed 64 placings of 4 pairs of endings, and has a work of separation of 4.88 J/m² for this one", "NiAs ends, before relaxing and in one cell of its face, in NiAs, As at 0.4 Å, Ni at 1.5 Å, NiAs at 2.8 Å", "Ti₂AlC ends, before relaxing and in one cell of its face, in Ti, C at 1.1 Å, Ti at 2.3 Å"], "other_endings": ["in the same DFT with NiAs ending in Ni, NiAs at 1.2 Å, As at 1.5 Å, Ni at 2.6 Å, which ranks 0.26 J/m² behind: contact potential +0.12 eV and work of separation 4.23 J/m², with a bare work function of 4.69 eV for NiAs and Ti–Ni nearest across (its joined cell's furthest atom, of Ni, moved 1.76 Å; less sure, for a rearranged joined cell)"], "bonding": "shortest distance across 2.46 Å (Ti–As, the film's atom first); contacts within 1.17 times their covalent radii and 0.7 Å of both atoms' shortest: Ti–As 26.8 per nm² at 2.46–3.05 Å, Ti–Ni 12.6 per nm² at 2.60–3.20 Å", "structure": {"cell_A": [[1.797, 5.889, 0.0], [-8.984, 5.889, 0.0], [0.0, 0.0, 38.4]], "symbols": "Ni As Ni As Ni As Ni As Ni As Ni As Ni As Ni As Ni As Ni As Ni As Ni As Ni As Ni As Ni As Ni As Ni As Ni As Ni As Ni As Ni As Ni As Ni As Ni As Ni As Ni As Ni As Ni As Ni As Ni As Al Ti C Ti Al Ti C Ti Al Ti C Ti Al Ti C Ti Al Ti C Ti Al Ti C Ti Al Ti C Ti Al Ti C Ti Al Ti C Ti Al Ti C Ti Al Ti C Ti Al Ti C Ti Al Ti C Ti Al Ti C Ti Al Ti C Ti Al Ti C Ti", "substrate_atoms": 60, "positions_from_the_learned_potential_A": [[-5.39, 3.83, 6.79], [-5.39, 5.99, 7.22], [-3.59, 7.39, 7.73], [-5.39, 8.91, 7.83], [-7.19, 5.22, 8.89], [-3.59, 7.32, 10.07], [-5.39, 8.97, 10.23], [-5.39, 4.7, 10.42], [-5.39, 6.84, 11.54], [-5.39, 9.0, 12.64], [-5.39, 4.72, 12.86], [-3.59, 6.33, 13.08], [-3.6, 8.49, 14.16], [-5.38, 4.8, 15.24], [-3.59, 6.4, 15.52], [-5.39, 7.98, 15.65], [-5.33, 10.11, 16.71], [-3.69, 6.32, 18.04], [-5.44, 7.95, 18.06], [-3.53, 9.35, 18.22], [-7.19, 9.72, 6.79], [0.0, 0.1, 7.22], [-7.18, 7.39, 7.73], [-0.0, 3.03, 7.83], [-0.0, 5.22, 8.89], [-7.19, 7.32, 10.07], [0.0, 3.08, 10.23], [-7.19, 10.59, 10.42], [-0.0, 0.95, 11.54], [0.0, 3.11, 12.64], [-7.19, 10.61, 12.86], [-7.19, 6.33, 13.08], [-7.18, 8.49, 14.16], [-7.19, 10.68, 15.25], [-7.22, 6.42, 15.57], [0.0, 2.16, 15.65], [-0.02, 4.27, 16.74], [-7.2, 6.38, 18.03], [-0.0, 2.03, 18.05], [-7.13, 9.72, 18.17], [-1.8, 3.83, 6.79], [-1.79, 5.99, 7.22], [-1.79, 1.5, 7.73], [-3.59, 3.03, 7.83], [-3.6, 5.22, 8.89], [-1.8, 1.43, 10.07], [-3.59, 3.08, 10.23], [-1.8, 4.7, 10.42], [-1.8, 6.84, 11.54], [-3.59, 3.11, 12.64], [-1.8, 4.72, 12.86], [-0.0, 6.33, 13.08], [-1.8, 2.6, 14.15], [-1.81, 4.79, 15.26], [0.02, 6.45, 15.58], [-1.79, 8.04, 15.64], [-3.62, 4.25, 16.82], [0.09, 6.33, 18.06], [-1.71, 7.83, 18.01], [-1.8, 3.67, 18.24], [-2.1, 3.83, 31.61], [-1.75, 2.12, 29.37], [-0.48, 3.34, 28.2], [-2.13, 3.83, 27.05], [-1.77, 2.12, 24.79], [-2.14, 3.85, 22.52], [-0.48, 3.34, 21.39], [-1.74, 2.09, 20.24], [-4.12, 6.04, 31.61], [-3.77, 4.32, 29.37], [-2.5, 5.55, 28.2], [-4.16, 6.04, 27.05], [-3.79, 4.33, 24.79], [-4.15, 6.04, 22.52], [-2.5, 5.56, 21.33], [-3.75, 4.32, 20.1], [-6.14, 8.25, 31.61], [-5.79, 6.53, 29.37], [-4.53, 7.76, 28.2], [-6.18, 8.25, 27.05], [-5.81, 6.53, 24.79], [-6.17, 8.24, 22.56], [-4.53, 7.78, 21.39], [-5.77, 6.52, 20.23], [0.82, 4.57, 31.61], [-7.81, 8.74, 29.37], [-6.55, 9.97, 28.2], [0.78, 4.57, 27.05], [-7.84, 8.74, 24.79], [0.78, 4.57, 22.55], [-6.57, 9.97, 21.43], [-7.8, 8.69, 20.31], [-1.2, 6.78, 31.61], [-0.85, 5.06, 29.37], [0.42, 6.29, 28.2], [-1.24, 6.78, 27.05], [-0.87, 5.06, 24.79], [-1.24, 6.79, 22.53], [0.42, 6.28, 21.41], [-0.84, 5.06, 20.23], [-3.22, 8.99, 31.61], [-2.87, 7.27, 29.37], [-3.4, 2.61, 28.2], [-3.26, 8.99, 27.05], [-2.89, 7.27, 24.79], [-3.25, 9.01, 22.53], [-3.4, 2.63, 21.36], [-2.9, 7.31, 20.24], [-7.04, 5.31, 31.61], [-4.9, 9.48, 29.37], [-5.42, 4.82, 28.2], [-7.08, 5.31, 27.05], [-4.92, 9.48, 24.79], [-7.07, 5.3, 22.54], [-5.41, 4.81, 21.35], [-4.94, 9.51, 20.27], [-0.08, 1.63, 31.61], [-8.71, 5.8, 29.37], [-7.44, 7.02, 28.2], [-0.11, 1.63, 27.05], [-8.73, 5.8, 24.79], [-0.11, 1.62, 22.55], [-7.43, 6.99, 21.39], [-8.74, 5.81, 20.15]], "relaxed_positions_A": [[-5.39, 3.83, 6.79], [-5.39, 5.99, 7.22], [-3.59, 7.39, 7.73], [-5.39, 8.91, 7.83], [-7.19, 5.22, 8.89], [-3.59, 7.32, 10.07], [-5.39, 8.97, 10.23], [-5.39, 4.7, 10.42], [-5.39, 6.84, 11.54], [-5.39, 9.0, 12.64], [-5.39, 4.72, 12.86], [-3.59, 6.33, 13.08], [-3.59, 8.48, 14.15], [-5.38, 4.81, 15.25], [-3.6, 6.41, 15.54], [-5.39, 8.01, 15.66], [-5.31, 10.13, 16.76], [-3.7, 6.32, 18.06], [-5.46, 7.93, 18.08], [-3.52, 9.39, 18.24], [-7.19, 9.72, 6.79], [0.0, 0.1, 7.22], [-7.18, 7.39, 7.73], [-0.0, 3.03, 7.83], [-0.0, 5.22, 8.89], [-7.19, 7.32, 10.07], [0.0, 3.08, 10.23], [-7.19, 10.59, 10.42], [0.0, 0.95, 11.54], [0.0, 3.11, 12.64], [-7.19, 10.61, 12.86], [-7.19, 6.33, 13.08], [-7.18, 8.48, 14.15], [-7.18, 10.7, 15.26], [-7.21, 6.43, 15.59], [0.0, 2.14, 15.66], [0.0, 4.24, 16.75], [-7.22, 6.33, 18.08], [-0.04, 1.97, 18.06], [-7.14, 9.69, 18.19], [-1.8, 3.83, 6.79], [-1.79, 5.99, 7.22], [-1.79, 1.5, 7.73], [-3.59, 3.03, 7.83], [-3.6, 5.22, 8.89], [-1.8, 1.43, 10.07], [-3.59, 3.08, 10.23], [-1.8, 4.7, 10.42], [-1.8, 6.84, 11.54], [-3.59, 3.11, 12.64], [-1.8, 4.72, 12.86], [0.0, 6.33, 13.08], [-1.79, 2.58, 14.15], [-1.8, 4.8, 15.26], [0.0, 6.45, 15.63], [-1.8, 8.03, 15.65], [-3.6, 4.26, 16.82], [0.02, 6.31, 18.1], [-1.72, 7.85, 18.02], [-1.8, 3.66, 18.25], [-2.12, 3.83, 31.66], [-1.77, 2.11, 29.42], [-0.5, 3.34, 28.26], [-2.15, 3.83, 27.1], [-1.79, 2.11, 24.85], [-2.15, 3.84, 22.57], [-0.49, 3.34, 21.44], [-1.74, 2.08, 20.28], [-4.14, 6.04, 31.66], [-3.79, 4.32, 29.42], [-2.52, 5.55, 28.26], [-4.18, 6.04, 27.1], [-3.81, 4.32, 24.85], [-4.15, 6.03, 22.57], [-2.5, 5.56, 21.38], [-3.77, 4.32, 20.18], [-6.16, 8.25, 31.66], [-5.81, 6.53, 29.42], [-4.54, 7.76, 28.26], [-6.2, 8.25, 27.1], [-5.83, 6.53, 24.85], [-6.18, 8.24, 22.6], [-4.53, 7.77, 21.43], [-5.78, 6.52, 20.27], [0.8, 4.57, 31.66], [-7.83, 8.74, 29.42], [-6.57, 9.96, 28.26], [0.77, 4.57, 27.1], [-7.86, 8.74, 24.85], [0.77, 4.57, 22.59], [-6.57, 9.97, 21.46], [-7.81, 8.69, 20.33], [-1.22, 6.78, 31.66], [-0.87, 5.06, 29.42], [0.4, 6.28, 28.26], [-1.26, 6.78, 27.1], [-0.89, 5.06, 24.85], [-1.25, 6.78, 22.57], [0.41, 6.27, 21.45], [-0.85, 5.04, 20.27], [-3.24, 8.98, 31.66], [-2.89, 7.27, 29.42], [-3.42, 2.6, 28.26], [-3.28, 8.98, 27.1], [-2.91, 7.27, 24.85], [-3.25, 9.0, 22.57], [-3.4, 2.62, 21.41], [-2.9, 7.3, 20.27], [-7.06, 5.3, 31.66], [-4.91, 9.47, 29.42], [-5.44, 4.81, 28.26], [-7.1, 5.3, 27.1], [-4.94, 9.47, 24.85], [-7.08, 5.3, 22.58], [-5.42, 4.81, 21.4], [-4.95, 9.48, 20.3], [-0.1, 1.62, 31.66], [-8.73, 5.79, 29.42], [-7.46, 7.02, 28.26], [-0.13, 1.62, 27.1], [-8.75, 5.79, 24.85], [-0.12, 1.61, 22.58], [-7.44, 6.99, 21.43], [-8.74, 5.8, 20.21]], "largest_force_eV_per_A": 0.016}, "run_times": ["structure search with the learned potential PET-MAD and D3 (124 atoms): 207 s on 16 vCPUs (AMD EPYC).", "r²SCAN+rVV10 relaxation of a slab in our DFT code, 5 runs (60 to 124 atoms): 121 to 710 s each on 16 vCPUs (Intel Xeon).", "r²SCAN+rVV10 single point of a slab in our DFT code, 5 runs (60 to 124 atoms): 106 to 719 s each on 16 vCPUs (Intel Xeon)."]}